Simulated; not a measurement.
{"formula": "CaCO3", "space_group": "Pnma", "property": "point defect", "of": {"defect": "interstitial H"}, "method": {"name": "HSE06 supercell at one k-point, with the atoms held where r²SCAN left them after a search in PBEsol, and corrected for its size", "program": "VASP 6.6.1, with our DFT code for the band gap and the permittivities, and pydefect 0.10.1 for the correction", "known_error": "Hydrogen's levels were 0.09 eV from measured ones on average in eight semiconductors, though in wide gaps it came out deep where a shallow state is also seen."}, "notes": ["Charges from +1 to −1 were calculated, in a supercell of 80 atoms whose images lie 9.9 Å apart. There, at one mean-value k-point, away from Γ, VASP relaxed twelve defect structures with PBEsol, and then, with r²SCAN, the best at each charge that the defect held. A relaxation stops, often at its first step in the second functional, once it is predicted to gain under 4 meV more in the first or 8 meV in the second, and that gain is counted. One that runs out of steps may have up to 50 meV left. The size correction (after Kumagai and Oba) uses a static permittivity of 6.9 to 12.1 by axis.", "Only its likeliest places were calculated, so a lower one may have been missed. Only the nearest neighbours are listed, so longer bonds may be left out.", "The remaining notes are on the crystal's structure and ground state.", "The gap in r²SCAN is typically 20 to 30% too narrow, by our tests."], "caution": "Some of these results are doubtful; see the notes after them.", "structure": {"cell": {"a": 5.694, "b": 4.956, "c": 7.945}, "sites": [["Ca", "4c", 0.2404, 0.25, 0.0848], ["C", "4c", 0.0866, 0.25, 0.7377], ["O", "4c", 0.0972, 0.25, 0.5769], ["O", "8d", 0.0884, 0.0258, 0.8195]], "relaxed_in": "r²SCAN", "starting_structure": "a measured one from the Crystallography Open Database"}, "values": {"host_band_gap_eV": 6.22, "stable_charges": [1, -1], "transition_levels": [{"charges": "+1/-1", "above_valence_band_eV": 3.74, "below_conduction_band_eV": 2.47}]}, "ground_state": {"method": "r²SCAN", "program": "our DFT code", "energy_above_hull_meV_per_atom": 0, "magnetic_order": "none"}, "notes_on_the_results": {"notes": ["VASP then ran HSE06 on three of the defect's structures and on the perfect cell, with the atoms held. Those are the states that were stable in r²SCAN or might become so, and the hybrid hasn't tested any other charge. The valence-band top is the perfect cell's highest level, moved by r²SCAN's step from its k-point to the true top, and the gap of 6.2 eV is HSE06's by our DFT code.", "As the Fermi level rises through the gap, the defect's charge goes from +1 to −1. (+1/−1) lies 3.74 eV above the valence-band top and 2.47 eV below the conduction-band bottom. It takes more than one electron at once (negative U), and there the charge 0 lies 1.22 eV higher.", "Counting from the valence-band top, the study from r²SCAN's energies, in the same gap, has (+1/−1) at 3.63 eV.", "At a charge of +1, it has 2 O at 1.13 to 1.31 Å. At a charge of −1, it has 1 C at 1.09 Å.", "HSE06 often makes so wide a gap too narrow, by a few tenths of an eV or, in the widest, by over 2 eV, so levels may lie further from one edge or both than is given, and one just inside the true gap may be missed."]}, "run_times": {"this_property": ["Our DFT code, r²SCAN single point (20 atoms, 54 k-points): 15 s on 4 vCPUs (Intel Xeon).", "Our DFT code, HSE06 single point with band energies (20 atoms, 24 k-points, bands at 1 k-point): 47 s on 16 vCPUs (Intel Xeon).", "Our DFT code, r²SCAN single point with band energies (20 atoms, 90 k-points, bands at 4 k-points): 27 s on 4 vCPUs (Intel Xeon).", "Our DFT code, r²SCAN DFPT Γ-point phonons, permittivity and Born charges with their ground state (20 atoms, 54 k-points, further k-points of its own for the field's response): 48 s on 16 vCPUs (Intel Xeon).", "pydefect, finite-size charge corrections, 14 runs: 2 to 3 s each on 4 vCPUs, summing to 30 s.", "Its runs, timed or not, include those on the perfect crystal, and the semilocal search for the defect's structures."]}}